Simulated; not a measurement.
{"formula": "HfGe2O6", "space_group": "C2/c", "property": "point defect", "of": {"defect": "N on O's site", "site": ["O", "8f", 0.1147, 0.0627, 0.6298]}, "method": {"name": "r²SCAN supercell at one k-point, searched from several starting structures in PBEsol, corrected for its size, and set against HSE06's band edges", "program": "VASP 6.6.1, with our DFT code for the band edges and the permittivity, and pydefect 0.10.1 for the correction", "known_error": "Twenty-four acceptors' levels were 0.26 eV from measured ones on average, and mostly too deep; formation energies were 0.5 eV off for Schottky and Frenkel pairs, nearly all in halides, and a like calculation of neutral oxygen vacancies was 0.8 eV off."}, "notes": ["Only the nearest neighbours are listed, so longer bonds may be left out.", "The remaining notes are on the crystal's structure and ground state.", "The gap in r²SCAN is typically 20 to 30% too narrow, by our tests."], "caution": "Some of these results are doubtful; see the notes after them.", "structure": {"cell": {"a": 10.187, "b": 9.296, "c": 5.649, "beta": 109.46}, "sites": [["Hf", "4e", 0, 0.107, 0.25], ["Ge", "8f", 0.2012, 0.417, 0.2505], ["O", "8f", 0.1147, 0.0627, 0.6298], ["O", "8f", 0.134, 0.4913, 0.953], ["O", "8f", 0.1456, 0.2405, 0.2303]], "relaxed_in": "r²SCAN", "starting_structure": "a calculated one from the Alexandria database"}, "values": {"stable_charges": null, "transition_levels": null, "formation_energy_with_fermi_level_at_valence_band_top_eV": null, "formation_energy_with_fermi_level_in_mid_gap_eV": null}, "ground_state": {"method": "r²SCAN", "program": "our DFT code", "energy_above_hull_meV_per_atom": 63, "magnetic_order": "none"}, "notes_on_the_results": {"notes": ["Charges from +1 to −1 were calculated, in a supercell of 72 atoms whose images lie 10.2 Å apart. There, at one mean-value k-point, away from Γ, VASP relaxed eleven defect structures with PBEsol, and then, with r²SCAN, the best at each charge that the defect held. A relaxation stops, often at its first step in the second functional, once it is predicted to gain under 4 meV more in the first or 8 meV in the second, and that gain is counted. One that runs out of steps may have up to 50 meV left. The size correction (after Kumagai and Oba) uses a static permittivity of 7.5 to 9.1 by axis. Of three sites it is on the one that is lowest at a charge of −1, by 0.21 and 0.47 eV in PBEsol. Its other charges were started only there, and on another site its levels may differ.", "The band edges are HSE06's, by our DFT code, 6.0 eV apart. Aligned by the mean electrostatic potential, HSE06's valence-band top lies 0.82 eV below r²SCAN's, and its conduction-band bottom 0.38 eV above r²SCAN's, whose gap is 4.76 eV with the supercell's settings. These values leave out spin–orbit coupling, which hardly changes the ground state's gap. Unless it is said below, a deep level stays put while those edges move, so its depth changes by that edge's shift.", "The defect's levels aren't settled, since at a charge of +1 the whole cell rearranged. Started from the same rearrangement, the perfect supercell gains nothing that matters in PBEsol, so the rearrangement is the defect's own, and reaches too far for this cell.", "The study goes on without counting those runs of the defect, so none of the numbers below is settled. As the Fermi level rises through the gap, the defect's charge goes from +1 to 0, then −1. (+1/0) lies 0.22 eV above the valence-band top and 5.74 eV below the conduction-band bottom. (0/−1) lies 2.57 eV above the valence-band top and 3.40 eV below the conduction-band bottom. A missing state could only deepen the acceptor level.", "At a charge of −1, it has 1 Ge at 1.77 Å and 2 Hf at 2.04 to 2.10 Å, where O had 1 Ge at 1.78 Å and 2 Hf at 2.11 to 2.20 Å. At a charge of 0, with one unpaired electron and 79% of the atoms' spin on one N, it has 1 Ge at 1.84 Å and 2 Hf at 2.18 to 2.24 Å, where O had 1 Ge at 1.78 Å and 2 Hf at 2.11 to 2.20 Å. At a charge of +1, it has 1 Ge at 1.85 Å and 2 Hf at 2.21 to 2.27 Å, where O had 1 Ge at 1.78 Å and 2 Hf at 2.11 to 2.20 Å.", "Formation energy, not settled: 2.80 eV with the Fermi level in mid-gap (2.99 eV at the valence-band top and −0.19 eV at the conduction-band bottom), under the conditions of growth that favour the defect most, with chemical potentials, counted from the elements at 0 K, of −1.03 eV for N and −2.73 eV for O, in equilibrium with elemental Ge, N₂ gas at 1000 K and 1 bar and solid GeO₂ from the Materials Project. Where the energy is below zero, the defect would form until it had moved the Fermi level. These energies put the crystal 63 meV per atom above its competing phases of other formulas, so it is taken as level with them, which narrows the chemical potentials' range or fixes them.", "At a charge of 0 the defect can capture an electron from the conduction-band bottom, which frees 3.40 eV. Its luminescence isn't settled, since its levels aren't, so these numbers are only for information. The atoms then move, by 3.8 amu^½ Å in mass-weighted distance, and give 1.33 eV to phonons, so the emission peaks at 2.06 eV. Of that relaxation, 0.39 eV is the correction for the cell's size, mostly for the ions' polarisation beyond it. The motion and its forces are only those within the cell. By the forces that set off that motion, the phonons' mean energy is 54 meV, and so the Huang–Rhys factor is 25. That makes the band 0.63 eV wide at half its height in the cold, and 0.72 eV at 300 K. The two states' parabolas cross 0.80 eV up, which is the classical barrier to capture without light. Any error in HSE06's gap passes into these energies.", "At a charge of +1 at least one starting structure didn't settle, or rearranged the whole cell, and is left out. (+1/0) lies inside r²SCAN's own valence band, and is in the gap only if it really stays put while that edge moves to HSE06's.", "These further numbers aren't settled. Another state at a charge of +1 isn't counted, since the whole cell rearranged. If it is counted, then by r²SCAN's own states, at +1, 0 and −1, (+1/0) lies 1.07 eV above the valence-band top."]}, "run_times": {"this_property": ["Our DFT code, r²SCAN single point (18 atoms, 36 k-points): 16 s on 4 vCPUs (Intel Xeon Platinum 8259CL).", "Our DFT code, HSE06 single point (18 atoms, 24 k-points): 44 s on 16 vCPUs (AMD EPYC).", "Our DFT code, r²SCAN single point with band energies (18 atoms, 75 k-points, bands at 4 k-points): 16 s on 4 vCPUs (AMD EPYC).", "Our DFT code, r²SCAN DFPT Γ-point phonons, permittivity and Born charges with their ground state (18 atoms, 36 k-points, further k-points of its own for the field's response): 46 s on 16 vCPUs (AMD EPYC).", "pydefect, finite-size charge corrections, 13 runs: 3 to 4 s each on 4 vCPUs (AMD EPYC), summing to 40 s.", "Its runs, timed or not, include those on the perfect crystal, and any on an element, but not those behind its hull of competing phases."]}}